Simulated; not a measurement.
{"formula": "CaTi4N6", "space_group": "Cmcm", "property": "effective masses", "method": {"name": "r²SCAN without spin–orbit coupling or phonons, as the bare bands' conductivity masses, averaged over each edge's carriers at 300 K", "program": "The DFT code and BoltzTraP2 26.3.1"}, "notes": ["A carrier's mass is the harmonic mean over directions.", "The distance to the next band is the least at one k-point, among the states within 0.1 eV of the edge.", "Coordinates of k are in the reciprocal axes of the conventional cell."], "caution": "Some of these results are doubtful; see the notes after them.", "values": {"electron_mass_mₑ": 1.1, "electron_masses_by_direction_mₑ": {"along a": 0.64, "along b": 1.4, "along c": 2.0}, "electron_density_of_states_mass_mₑ": 1.1, "effective_density_of_conduction_states_at_300_K_per_cm3": 2.8e+19, "conduction_bottom_at": "zone-boundary point k = (0, 1, 0)", "distance_to_the_next_conduction_band_eV": 0.0, "hole_mass_mₑ": 0.88, "hole_masses_by_direction_mₑ": {"along a": 0.55, "along c": 1.2, "along b": 1.3}, "hole_density_of_states_mass_mₑ": 1.5, "effective_density_of_valence_states_at_300_K_per_cm3": 4.7e+19, "valence_top_at": "near k = (0.15, 0, 0)", "distance_to_the_next_valence_band_eV": 0.01}, "structure": {"cell": {"a": 2.992, "b": 9.951, "c": 15.671}, "sites": [["Ca", "4c", 0, 0.1512, 0.25], ["Ti", "8f", 0, 0.1045, 0.6378], ["Ti", "8f", 0, 0.3702, 0.5493], ["N", "4a", 0, 0, 0], ["N", "4c", 0, 0.8326, 0.25], ["N", "8f", 0, 0.2629, 0.0818], ["N", "8f", 0, 0.4726, 0.6516]], "relaxed_in": "r²SCAN", "starting_structure": "a calculated one from the Alexandria database"}, "ground_state": {"method": "r²SCAN", "program": "dft", "energy_above_hull_meV_per_atom": 0, "magnetic_order": "none"}, "notes_on_the_results": {"notes": ["The gap of these bands, 0.57 eV, is well under HSE06's with spin–orbit coupling, 1.09, so their edges may be other states than the real ones, or have other shapes.", "The remaining notes are on the crystal's structure and ground state.", "At its size, the gap in r²SCAN is typically 20 to 40% too narrow, by our tests, and can be under half the real one."], "on_the_method": {"known_error": "These bands' gap is far from HSE06's, which our tests don't cover, and a light band's mass can then be off by a factor of two or more."}}, "run_times": {"this_property": ["r²SCAN single point with band energies, 6 runs (22 atoms, 96 k-points): from 11 s (bands at 54 k-points) to 30 s (bands at 320 k-points) on 16 vCPUs (AMD EPYC), summing to 2.0 min.", "BoltzTraP2, band interpolation and Boltzmann transport (22 atoms, 7 bands, 648 irreducible k-points): 19 s on 4 vCPUs (AMD EPYC).", "Together these used 33 vCPU-minutes."]}}